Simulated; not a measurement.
{"material": "amorphous Si₀.₈Ga₀.₂O₁.₆₃N₀.₁₈ on GaSb", "family": "amorphous insulators on silicon, germanium and other cubic channels", "design": {"channel": "GaSb", "host": "Si", "guest": "Ga", "share": 0.2, "nitrogen": 0.1}, "what": "one periodic stack of amorphous Si₀.₈Ga₀.₂O₁.₆₃N₀.₁₈ and GaSb(001), with two interfaces", "formula": "Ga61N13O116Sb40Si52", "method": "A stack is periodic, with two abrupt interfaces on GaSb(001), and has no native oxide, interlayer, hydrogen or fixed charge. Both of the channel's faces end in Ga. The insulator has just enough extra anions to take the electrons of the faces' cut bonds. The insulator was melted and quenched between the faces by the learned potential PET-MAD, with every mass set to 25 u, under restraints that keep the channel whole, its back bonds free of anions, the anions apart and the film unpolarised. Then r²SCAN relaxed it for up to about eight steps at one k-point, with the channel's inner planes held, and lined up the two sides by the potentials at their atoms. The insulator's edges are medians over 6 cells of the glass alone, which PET-MAD quenched and r²SCAN relaxed. They are from PBE0 with 1/ε∞ of exact exchange, in one snapshot of PET-MAD's zero-point and 300 K vibrations. The channel's edges are HSE06's at r²SCAN's lattice, with the valence edge raised as spin–orbit coupling raises r²SCAN's. The code is our DFT code, but for the channel's lattice and spin–orbit shift and the glass's ε∞, which are VASP's.", "check_against_measurements": {"summary": "This method failed its check, against internal photoemission from one group on 12 channels and photoemission from seven groups on silicon. Between channels, a change in the insulator's conduction edge over the channel's valence edge was 0.68 eV off (root mean square), where 0.5 was allowed and predicting no change gives 0.70. A change of insulator was 0.69 eV off for electrons, against 0.64, and 0.87 for holes, against 0.92. Without silica, both were about twice as far off as predicting no change. Against internal photoemission, the conduction edges of insulators other than silica lay 0.5 eV too low on silicon, on average, and 0.5 eV too high on germanium. Barriers for holes were 0.7 eV too high on average, and Al₂O₃'s and HfO₂'s on silicon 0.9 to 2.3 eV too high. Nine of the alloy channels weren't compared, SiGe among them. The channel's gap, which the barrier for electrons subtracts, is unchecked, as are the density, the permittivity and the bonds.", "properties": {}}, "caveats": ["The potential feels no long-range field, and it sets where the ions near the interface end up, and so the interface's dipole. Melting eight pairs again in r²SCAN moved their mean barriers by up to 0.7 eV, and the standard errors leave that out.", "A stack has a gap if r²SCAN gives it over 0.3 eV at its one k-point. The others are averaged in, and the mean is unsound if they are the majority.", "By our own rule, a cell is partly crystallised if its cations' strongest Bragg peak is over half a perfect crystal's. Glassy ones have 0.15 to 0.4 of it, and some lie between.", "The hybrid's gaps of these glasses can miss those of real films by about 2 eV either way. Silica's is 9.9 eV against a measured 8.9 (Afanas'ev and Stesmans, 2000)."], "this_stack": {"electron_barrier_ev": 3.249, "hole_barrier_ev": 3.975, "r2scan_gap_at_one_k_point_ev": 1.087}, "mean_of_all_stacks": {"electron_barrier_ev": 3.12, "hole_barrier_ev": 4.104, "percent_with_a_gap": 50.0}, "partly_crystallised": false, "strongest_bragg_peak_of_the_cations": 0.171, "mean_atom_of_the_channel_faces": {"bonds_to_insulator_anions": 2.0, "bonds_to_insulator_cations": 0.125, "bonds_along_the_face": 0.0, "share_with_under_four_bonds": 0.125}, "largest_force_left_ev_angstrom": 0.327, "quench_ps": 13.8, "structure_from_learned_potential": {"lattice_angstrom": [[12.272, 0.0, 0.0], [0.0, 12.272, 0.0], [0.0, 0.0, 34.303]], "sites_fractional": [["Ga", 0.9574, 0.9751, 0.4278], ["Ga", 0.2801, 0.283, 0.4482], ["Ga", 0.0455, 0.513, 0.4599], ["Ga", 0.2279, 0.7182, 0.4404], ["Ga", 0.5056, 0.0175, 0.4471], ["Ga", 0.7014, 0.2243, 0.4448], ["Ga", 0.5112, 0.5056, 0.4573], ["Ga", 0.7806, 0.7751, 0.4503], ["Sb", 0.129, 0.3804, 0.405], ["Sb", 0.3778, 0.1352, 0.4026], ["Sb", 0.1238, 0.8696, 0.3998], ["Sb", 0.3875, 0.6226, 0.4033], ["Sb", 0.6139, 0.3811, 0.4034], ["Sb", 0.8597, 0.1385, 0.398], ["Sb", 0.6259, 0.8743, 0.4059], ["Sb", 0.8933, 0.6239, 0.4095], ["Ga", 0.0034, 0.2549, 0.358], ["Ga", 0.2524, 0.0046, 0.3584], ["Ga", 0.9958, 0.7432, 0.3569], ["Ga", 0.2547, 0.5016, 0.3588], ["Ga", 0.4999, 0.2553, 0.3566], ["Ga", 0.7463, 0.9961, 0.3573], ["Ga", 0.5032, 0.753, 0.3585], ["Ga", 0.7558, 0.5044, 0.3619], ["Sb", 0.125, 0.125, 0.313], ["Sb", 0.375, 0.375, 0.313], ["Sb", 0.125, 0.625, 0.313], ["Sb", 0.375, 0.875, 0.313], ["Sb", 0.625, 0.125, 0.313], ["Sb", 0.875, 0.375, 0.313], ["Sb", 0.625, 0.625, 0.313], ["Sb", 0.875, 0.875, 0.313], ["Ga", 0.0, 0.0, 0.2683], ["Ga", 0.25, 0.25, 0.2683], ["Ga", 0.0, 0.5, 0.2683], ["Ga", 0.25, 0.75, 0.2683], ["Ga", 0.5, 0.0, 0.2683], ["Ga", 0.75, 0.25, 0.2683], ["Ga", 0.5, 0.5, 0.2683], ["Ga", 0.75, 0.75, 0.2683], ["Sb", 0.125, 0.375, 0.2236], ["Sb", 0.375, 0.125, 0.2236], ["Sb", 0.125, 0.875, 0.2236], ["Sb", 0.375, 0.625, 0.2236], ["Sb", 0.625, 0.375, 0.2236], ["Sb", 0.875, 0.125, 0.2236], ["Sb", 0.625, 0.875, 0.2236], ["Sb", 0.875, 0.625, 0.2236], ["Ga", 0.0, 0.25, 0.1789], ["Ga", 0.25, 0.0, 0.1789], ["Ga", 0.0, 0.75, 0.1789], ["Ga", 0.25, 0.5, 0.1789], ["Ga", 0.5, 0.25, 0.1789], ["Ga", 0.75, 0.0, 0.1789], ["Ga", 0.5, 0.75, 0.1789], ["Ga", 0.75, 0.5, 0.1789], ["Sb", 0.125, 0.125, 0.1342], ["Sb", 0.375, 0.375, 0.1342], ["Sb", 0.125, 0.625, 0.1342], ["Sb", 0.375, 0.875, 0.1342], ["Sb", 0.625, 0.125, 0.1342], ["Sb", 0.875, 0.375, 0.1342], ["Sb", 0.625, 0.625, 0.1342], ["Sb", 0.875, 0.875, 0.1342], ["Ga", 0.9991, 0.999, 0.0885], ["Ga", 0.2499, 0.2538, 0.0904], ["Ga", 0.9946, 0.5086, 0.0888], ["Ga", 0.2518, 0.7506, 0.0878], ["Ga", 0.4894, 0.0122, 0.0892], ["Ga", 0.7452, 0.2531, 0.0901], ["Ga", 0.4894, 0.5064, 0.0877], ["Ga", 0.7542, 0.7479, 0.0898], ["Sb", 0.1276, 0.384, 0.0445], ["Sb", 0.3533, 0.1242, 0.044], ["Sb", 0.1216, 0.8691, 0.0442], ["Sb", 0.369, 0.6272, 0.0373], ["Sb", 0.6092, 0.3687, 0.0453], ["Sb", 0.8625, 0.1211, 0.0456], ["Sb", 0.6356, 0.8893, 0.0518], ["Sb", 0.8809, 0.6341, 0.0408], ["Ga", 0.9595, 0.2865, 0.0122], ["Ga", 0.2382, 0.953, 0.9876], ["Ga", 0.0345, 0.7296, 0.9911], ["Ga", 0.2724, 0.4594, 0.9918], ["Ga", 0.5168, 0.2078, 0.0026], ["Ga", 0.7272, 0.0143, 0.9954], ["Ga", 0.53, 0.7548, 0.0083], ["Ga", 0.7418, 0.4999, 0.0074], ["Si", 0.9869, 0.9003, 0.7927], ["O", 0.4328, 0.8933, 0.7556], ["O", 0.2368, 0.4731, 0.5369], ["O", 0.4039, 0.9562, 0.4794], ["O", 0.765, 0.7203, 0.9211], ["O", 0.8761, 0.9639, 0.8014], ["O", 0.7915, 0.9612, 0.9514], ["O", 0.1734, 0.7332, 0.5588], ["O", 0.8328, 0.5245, 0.8764], ["O", 0.2231, 0.0572, 0.9501], ["O", 0.2835, 0.7781, 0.4857], ["O", 0.3412, 0.6376, 0.6468], ["O", 0.1187, 0.5349, 0.8822], ["O", 0.6113, 0.0956, 0.6652], ["O", 0.2561, 0.9937, 0.7315], ["O", 0.9985, 0.5058, 0.8239], ["O", 0.6767, 0.9648, 0.8267], ["O", 0.1896, 0.4419, 0.9415], ["Si", 0.3086, 0.8998, 0.5031], ["Si", 0.9184, 0.9352, 0.9422], ["O", 0.7301, 0.0722, 0.7635], ["Si", 0.4645, 0.6512, 0.8041], ["O", 0.3171, 0.3887, 0.7737], ["Ga", 0.1139, 0.2414, 0.8103], ["Si", 0.1015, 0.0003, 0.5315], ["N", 0.4993, 0.4533, 0.6498], ["N", 0.5825, 0.0659, 0.9792], ["O", 0.0085, 0.4249, 0.4996], ["N", 0.7413, 0.2141, 0.6184], ["O", 0.1536, 0.618, 0.4746], ["O", 0.4176, 0.2083, 0.6687], ["O", 0.7438, 0.9731, 0.5261], ["N", 0.5005, 0.5734, 0.5889], ["Ga", 0.0064, 0.9999, 0.6176], ["N", 0.0809, 0.4812, 0.5897], ["O", 0.6858, 0.2792, 0.7683], ["Si", 0.8988, 0.2044, 0.8497], ["Ga", 0.0171, 0.3956, 0.55], ["N", 0.3209, 0.2479, 0.9197], ["O", 0.9803, 0.707, 0.8807], ["Si", 0.2237, 0.207, 0.5425], ["Si", 0.4462, 0.1222, 0.5792], ["Si", 0.9594, 0.1761, 0.6741], ["O", 0.5814, 0.6578, 0.7848], ["Si", 0.5959, 0.4977, 0.6194], ["O", 0.3175, 0.1483, 0.5672], ["O", 0.9077, 0.4157, 0.7294], ["Si", 0.8826, 0.4571, 0.8361], ["O", 0.9797, 0.6566, 0.6245], ["O", 0.6321, 0.4625, 0.8691], ["Ga", 0.8362, 0.6935, 0.8754], ["O", 0.952, 0.2581, 0.636], ["Si", 0.3977, 0.5323, 0.6272], ["Si", 0.7112, 0.1813, 0.6666], ["Si", 0.6438, 0.2547, 0.5854], ["O", 0.2794, 0.9454, 0.8046], ["O", 0.7819, 0.5244, 0.5443], ["O", 0.0308, 0.0717, 0.6622], ["Si", 0.2064, 0.4278, 0.5834], ["Si", 0.0339, 0.825, 0.8763], ["O", 0.1331, 0.9498, 0.5751], ["Si", 0.5803, 0.9867, 0.8559], ["Si", 0.2762, 0.5142, 0.7691], ["O", 0.9446, 0.2566, 0.9551], ["O", 0.0982, 0.2077, 0.9089], ["O", 0.5658, 0.8787, 0.8824], ["O", 0.4913, 0.3881, 0.8194], ["O", 0.2332, 0.8166, 0.9642], ["O", 0.8906, 0.2232, 0.7646], ["Si", 0.5985, 0.6948, 0.5997], ["O", 0.5952, 0.0967, 0.8808], ["Ga", 0.8158, 0.2521, 0.5164], ["N", 0.1406, 0.7039, 0.675], ["O", 0.366, 0.4288, 0.4667], ["O", 0.3973, 0.4005, 0.973], ["O", 0.4429, 0.4163, 0.8962], ["O", 0.0595, 0.5021, 0.6689], ["Si", 0.4993, 0.8028, 0.9115], ["O", 0.7947, 0.47, 0.8034], ["O", 0.8297, 0.3757, 0.9896], ["O", 0.2128, 0.1329, 0.794], ["N", 0.3125, 0.4286, 0.6139], ["O", 0.8625, 0.9126, 0.4652], ["Si", 0.972, 0.3105, 0.744], ["O", 0.5043, 0.0608, 0.5436], ["O", 0.8917, 0.1541, 0.8937], ["Si", 0.1496, 0.5651, 0.9264], ["O", 0.1581, 0.8214, 0.8927], ["O", 0.6679, 0.4661, 0.73], ["O", 0.5472, 0.7932, 0.6191], ["O", 0.3888, 0.9496, 0.0005], ["O", 0.8745, 0.1224, 0.4949], ["Si", 0.3074, 0.1072, 0.9189], ["O", 0.3228, 0.8856, 0.5501], ["O", 0.6635, 0.2836, 0.6913], ["Si", 0.2235, 0.8426, 0.5781], ["Ga", 0.3436, 0.1075, 0.8276], ["O", 0.1605, 0.3543, 0.8494], ["Si", 0.6278, 0.3424, 0.7321], ["Si", 0.0011, 0.5274, 0.6267], ["O", 0.4203, 0.7727, 0.8182], ["O", 0.6153, 0.1094, 0.4682], ["O", 0.4182, 0.2026, 0.7991], ["O", 0.2163, 0.5353, 0.7269], ["Ga", 0.4304, 0.3184, 0.6342], ["Si", 0.5039, 0.4623, 0.8573], ["Si", 0.6653, 0.6598, 0.9408], ["Si", 0.1207, 0.4838, 0.8391], ["Si", 0.3631, 0.9246, 0.7165], ["O", 0.3285, 0.8138, 0.6942], ["N", 0.6853, 0.2173, 0.5413], ["O", 0.4241, 0.0441, 0.9303], ["O", 0.0475, 0.8612, 0.8315], ["Ga", 0.6382, 0.0821, 0.5239], ["O", 0.9607, 0.8364, 0.9678], ["O", 0.4365, 0.0023, 0.6912], ["O", 0.9789, 0.959, 0.5239], ["Si", 0.99, 0.1568, 0.9254], ["O", 0.7778, 0.7299, 0.8312], ["Si", 0.9292, 0.7068, 0.7343], ["Si", 0.7723, 0.1882, 0.78], ["N", 0.5097, 0.243, 0.5936], ["O", 0.0666, 0.6138, 0.9581], ["Si", 0.8133, 0.292, 0.9526], ["N", 0.8798, 0.322, 0.5637], ["Si", 0.2686, 0.745, 0.6601], ["O", 0.0226, 0.6136, 0.7345], ["Ga", 0.714, 0.7211, 0.7848], ["Ga", 0.1929, 0.3185, 0.9043], ["Ga", 0.2369, 0.6536, 0.5206], ["O", 0.6739, 0.6017, 0.6254], ["O", 0.3807, 0.6233, 0.5244], ["O", 0.6424, 0.6698, 0.987], ["O", 0.2565, 0.8261, 0.6226], ["O", 0.4645, 0.9884, 0.8281], ["O", 0.9065, 0.3369, 0.8529], ["O", 0.0212, 0.2419, 0.7075], ["O", 0.4994, 0.3321, 0.743], ["O", 0.9506, 0.9124, 0.8967], ["O", 0.7631, 0.6829, 0.4907], ["O", 0.5524, 0.6831, 0.9166], ["O", 0.7711, 0.349, 0.9135], ["O", 0.199, 0.5373, 0.8071], ["O", 0.1187, 0.131, 0.533], ["O", 0.4424, 0.0478, 0.6179], ["O", 0.6585, 0.698, 0.557], ["Si", 0.4212, 0.3339, 0.9329], ["Ga", 0.7988, 0.4939, 0.7509], ["Si", 0.4022, 0.8916, 0.801], ["O", 0.8771, 0.4793, 0.6164], ["Si", 0.8049, 0.4415, 0.5799], ["O", 0.0727, 0.3357, 0.7733], ["O", 0.0746, 0.9783, 0.7706], ["Si", 0.7297, 0.4654, 0.899], ["O", 0.6745, 0.4043, 0.5941], ["Si", 0.0155, 0.7516, 0.6549], ["Si", 0.478, 0.0921, 0.6609], ["O", 0.9889, 0.0486, 0.9514], ["O", 0.438, 0.4168, 0.5379], ["O", 0.7188, 0.8549, 0.7621], ["O", 0.3772, 0.5987, 0.7735], ["O", 0.7866, 0.1776, 0.8272], ["O", 0.1643, 0.3023, 0.5697], ["O", 0.7397, 0.187, 0.9575], ["N", 0.5796, 0.553, 0.5056], ["Si", 0.7495, 0.9592, 0.7873], ["Si", 0.6973, 0.6153, 0.5227], ["O", 0.4621, 0.5824, 0.8453], ["O", 0.3715, 0.8078, 0.9028], ["O", 0.2559, 0.6424, 0.9229], ["O", 0.8144, 0.648, 0.7481], ["O", 0.9613, 0.7994, 0.7647], ["O", 0.529, 0.262, 0.9464], ["O", 0.0098, 0.159, 0.8315], ["O", 0.9265, 0.7555, 0.6904], ["Ga", 0.6158, 0.1406, 0.9301], ["Si", 0.4762, 0.5463, 0.5396], ["Si", 0.3299, 0.3989, 0.5119], ["Si", 0.8744, 0.2142, 0.6013], ["Si", 0.1992, 0.0118, 0.7732], ["Si", 0.8592, 0.9959, 0.5063], ["O", 0.1879, 0.9602, 0.4986], ["O", 0.521, 0.8559, 0.9558], ["O", 0.6957, 0.5273, 0.9394], ["O", 0.8306, 0.1429, 0.6835], ["O", 0.284, 0.0797, 0.8736], ["Si", 0.2527, 0.7753, 0.9207], ["O", 0.0133, 0.8599, 0.6298], ["Si", 0.4316, 0.3253, 0.7834], ["O", 0.9225, 0.0953, 0.5876], ["Si", 0.114, 0.5847, 0.702], ["Si", 0.4756, 0.9808, 0.9678], ["N", 0.2761, 0.2735, 0.5034], ["O", 0.7834, 0.3203, 0.4717]]}, "structure_after_r2scan": {"lattice_angstrom": [[12.272, 0.0, 0.0], [0.0, 12.272, 0.0], [0.0, 0.0, 34.303]], "sites_fractional": [["Ga", 0.9654, 0.9757, 0.4284], ["Ga", 0.2881, 0.2808, 0.4474], ["Ga", 0.0515, 0.5104, 0.4594], ["Ga", 0.2323, 0.7169, 0.4405], ["Ga", 0.5122, 0.0153, 0.4467], ["Ga", 0.7091, 0.2214, 0.4442], ["Ga", 0.5158, 0.5038, 0.4568], ["Ga", 0.787, 0.7719, 0.45], ["Sb", 0.1344, 0.3778, 0.4053], ["Sb", 0.3837, 0.1334, 0.4025], ["Sb", 0.1282, 0.8677, 0.3999], ["Sb", 0.3909, 0.6214, 0.4035], ["Sb", 0.6185, 0.3781, 0.404], ["Sb", 0.8632, 0.1344, 0.3973], ["Sb", 0.6301, 0.8707, 0.4066], ["Sb", 0.8979, 0.6228, 0.4095], ["Ga", 0.0054, 0.2556, 0.358], ["Ga", 0.2546, 0.0059, 0.3584], ["Ga", 0.9969, 0.7442, 0.3567], ["Ga", 0.2566, 0.5016, 0.3588], ["Ga", 0.5019, 0.2568, 0.3563], ["Ga", 0.7457, 0.9941, 0.3571], ["Ga", 0.5043, 0.7536, 0.3584], ["Ga", 0.757, 0.5042, 0.3619], ["Sb", 0.125, 0.125, 0.313], ["Sb", 0.375, 0.375, 0.313], ["Sb", 0.125, 0.625, 0.313], ["Sb", 0.375, 0.875, 0.313], ["Sb", 0.625, 0.125, 0.313], ["Sb", 0.875, 0.375, 0.313], ["Sb", 0.625, 0.625, 0.313], ["Sb", 0.875, 0.875, 0.313], ["Ga", 0.0, 0.0, 0.2683], ["Ga", 0.25, 0.25, 0.2683], ["Ga", 0.0, 0.5, 0.2683], ["Ga", 0.25, 0.75, 0.2683], ["Ga", 0.5, 0.0, 0.2683], ["Ga", 0.75, 0.25, 0.2683], ["Ga", 0.5, 0.5, 0.2683], ["Ga", 0.75, 0.75, 0.2683], ["Sb", 0.125, 0.375, 0.2236], ["Sb", 0.375, 0.125, 0.2236], ["Sb", 0.125, 0.875, 0.2236], ["Sb", 0.375, 0.625, 0.2236], ["Sb", 0.625, 0.375, 0.2236], ["Sb", 0.875, 0.125, 0.2236], ["Sb", 0.625, 0.875, 0.2236], ["Sb", 0.875, 0.625, 0.2236], ["Ga", 0.0, 0.25, 0.1789], ["Ga", 0.25, 0.0, 0.1789], ["Ga", 0.0, 0.75, 0.1789], ["Ga", 0.25, 0.5, 0.1789], ["Ga", 0.5, 0.25, 0.1789], ["Ga", 0.75, 0.0, 0.1789], ["Ga", 0.5, 0.75, 0.1789], ["Ga", 0.75, 0.5, 0.1789], ["Sb", 0.125, 0.125, 0.1342], ["Sb", 0.375, 0.375, 0.1342], ["Sb", 0.125, 0.625, 0.1342], ["Sb", 0.375, 0.875, 0.1342], ["Sb", 0.625, 0.125, 0.1342], ["Sb", 0.875, 0.375, 0.1342], ["Sb", 0.625, 0.625, 0.1342], ["Sb", 0.875, 0.875, 0.1342], ["Ga", 0.9979, 0.9998, 0.0894], ["Ga", 0.2504, 0.2532, 0.0898], ["Ga", 0.9945, 0.5088, 0.0883], ["Ga", 0.254, 0.7478, 0.0879], ["Ga", 0.4895, 0.0101, 0.0892], ["Ga", 0.7452, 0.2526, 0.0903], ["Ga", 0.4899, 0.5041, 0.0872], ["Ga", 0.7594, 0.7427, 0.0893], ["Sb", 0.1273, 0.3819, 0.0434], ["Sb", 0.3505, 0.1201, 0.0437], ["Sb", 0.1214, 0.8691, 0.0463], ["Sb", 0.3696, 0.6231, 0.0359], ["Sb", 0.6062, 0.3622, 0.0449], ["Sb", 0.8608, 0.1175, 0.0457], ["Sb", 0.6359, 0.8844, 0.0524], ["Sb", 0.8882, 0.636, 0.0387], ["Ga", 0.9612, 0.2799, 0.0124], ["Ga", 0.2363, 0.9469, 0.9888], ["Ga", 0.0591, 0.7359, 0.9866], ["Ga", 0.2732, 0.4535, 0.9909], ["Ga", 0.5151, 0.2005, 0.0023], ["Ga", 0.7261, 0.0084, 0.996], ["Ga", 0.5336, 0.7481, 0.0086], ["Ga", 0.7501, 0.4904, 0.0134], ["Si", 0.9905, 0.889, 0.792], ["O", 0.4382, 0.8833, 0.7547], ["O", 0.2451, 0.4683, 0.5365], ["O", 0.4106, 0.9528, 0.4789], ["O", 0.7599, 0.7147, 0.9194], ["O", 0.8791, 0.9532, 0.7989], ["O", 0.7898, 0.9548, 0.952], ["O", 0.1832, 0.7256, 0.5587], ["O", 0.8314, 0.5165, 0.8753], ["O", 0.2227, 0.0419, 0.9483], ["O", 0.2923, 0.773, 0.4857], ["O", 0.3488, 0.6297, 0.6458], ["O", 0.1233, 0.5297, 0.8806], ["O", 0.6198, 0.0854, 0.6636], ["O", 0.2627, 0.9841, 0.7302], ["O", 0.999, 0.4976, 0.8237], ["O", 0.6811, 0.953, 0.8265], ["O", 0.1891, 0.4332, 0.9406], ["Si", 0.3171, 0.8947, 0.5029], ["Si", 0.917, 0.9291, 0.9428], ["O", 0.7308, 0.0622, 0.7631], ["Si", 0.4661, 0.6404, 0.8032], ["O", 0.3199, 0.3763, 0.7726], ["Ga", 0.1131, 0.231, 0.8099], ["Si", 0.1094, 0.9947, 0.5309], ["N", 0.5079, 0.4452, 0.6485], ["N", 0.5799, 0.0599, 0.9805], ["O", 0.0185, 0.4207, 0.4991], ["N", 0.7495, 0.2083, 0.6174], ["O", 0.1604, 0.6144, 0.4741], ["O", 0.4275, 0.1998, 0.668], ["O", 0.7526, 0.968, 0.5252], ["N", 0.5093, 0.5671, 0.5882], ["Ga", 0.0165, 0.9918, 0.6164], ["N", 0.0886, 0.4751, 0.5891], ["O", 0.6905, 0.2703, 0.7672], ["Si", 0.8986, 0.1961, 0.8495], ["Ga", 0.0251, 0.3902, 0.5493], ["N", 0.3191, 0.2374, 0.9203], ["O", 0.9765, 0.7005, 0.8797], ["Si", 0.2321, 0.2015, 0.5416], ["Si", 0.4539, 0.1146, 0.5781], ["Si", 0.9668, 0.1678, 0.6728], ["O", 0.5831, 0.6485, 0.7841], ["Si", 0.6044, 0.4903, 0.6183], ["O", 0.3254, 0.1415, 0.5664], ["O", 0.9082, 0.4033, 0.7287], ["Si", 0.8823, 0.4493, 0.8353], ["O", 0.9836, 0.6489, 0.6253], ["O", 0.6316, 0.4488, 0.8686], ["Ga", 0.8321, 0.6858, 0.8742], ["O", 0.9602, 0.2511, 0.6352], ["Si", 0.4063, 0.5245, 0.6262], ["Si", 0.7186, 0.1726, 0.6651], ["Si", 0.6518, 0.247, 0.5842], ["O", 0.2851, 0.9391, 0.8034], ["O", 0.791, 0.5183, 0.5435], ["O", 0.0392, 0.0641, 0.661], ["Si", 0.2142, 0.4217, 0.5827], ["Si", 0.0317, 0.8179, 0.8762], ["O", 0.14, 0.9431, 0.5747], ["Si", 0.5835, 0.9741, 0.8555], ["Si", 0.2793, 0.5019, 0.7681], ["O", 0.9427, 0.2501, 0.9556], ["O", 0.0971, 0.1996, 0.9097], ["O", 0.5623, 0.865, 0.8809], ["O", 0.4922, 0.3739, 0.8186], ["O", 0.2073, 0.8035, 0.9658], ["O", 0.8946, 0.2104, 0.7643], ["Si", 0.6075, 0.688, 0.5995], ["O", 0.5986, 0.0818, 0.8816], ["Ga", 0.8252, 0.2464, 0.5154], ["N", 0.1482, 0.6945, 0.6745], ["O", 0.3735, 0.4245, 0.4661], ["O", 0.3966, 0.3933, 0.9718], ["O", 0.4405, 0.4051, 0.8949], ["O", 0.0657, 0.4922, 0.668], ["Si", 0.4983, 0.7959, 0.9128], ["O", 0.7952, 0.4635, 0.8024], ["O", 0.8296, 0.3682, 0.9912], ["O", 0.2113, 0.1224, 0.7929], ["N", 0.3208, 0.4213, 0.6131], ["O", 0.8698, 0.9089, 0.4643], ["Si", 0.9741, 0.2992, 0.7434], ["O", 0.5134, 0.0535, 0.543], ["O", 0.8895, 0.1484, 0.8939], ["Si", 0.1517, 0.5563, 0.9252], ["O", 0.1557, 0.81, 0.893], ["O", 0.669, 0.4559, 0.7291], ["O", 0.5556, 0.7858, 0.6192], ["O", 0.386, 0.929, 0.998], ["O", 0.8845, 0.1169, 0.494], ["Si", 0.3077, 0.0967, 0.9183], ["O", 0.3306, 0.8805, 0.55], ["O", 0.6685, 0.2731, 0.6903], ["Si", 0.2314, 0.836, 0.5776], ["Ga", 0.3434, 0.0939, 0.8261], ["O", 0.1592, 0.3446, 0.8491], ["Si", 0.631, 0.3315, 0.7308], ["Si", 0.0076, 0.5198, 0.6259], ["O", 0.4196, 0.7616, 0.8172], ["O", 0.6234, 0.1051, 0.4677], ["O", 0.4183, 0.189, 0.7978], ["O", 0.2212, 0.5234, 0.7258], ["Ga", 0.4385, 0.3104, 0.6332], ["Si", 0.504, 0.4497, 0.8562], ["Si", 0.6632, 0.6521, 0.9405], ["Si", 0.1218, 0.4745, 0.838], ["Si", 0.3705, 0.9157, 0.7152], ["O", 0.3356, 0.8045, 0.6934], ["N", 0.6945, 0.2114, 0.5402], ["O", 0.4252, 0.0376, 0.9308], ["O", 0.0493, 0.8582, 0.8321], ["Ga", 0.6468, 0.0766, 0.5228], ["O", 0.9593, 0.8323, 0.9696], ["O", 0.4455, 0.9938, 0.6906], ["O", 0.9871, 0.9531, 0.5232], ["Si", 0.9876, 0.1506, 0.9256], ["O", 0.7764, 0.7217, 0.8295], ["Si", 0.9355, 0.6949, 0.7342], ["Si", 0.7749, 0.1778, 0.7792], ["N", 0.5182, 0.235, 0.5927], ["O", 0.0694, 0.608, 0.9567], ["Si", 0.8116, 0.2861, 0.9536], ["N", 0.8884, 0.3154, 0.5629], ["Si", 0.2757, 0.7363, 0.6591], ["O", 0.0281, 0.6012, 0.7334], ["Ga", 0.7162, 0.7104, 0.7826], ["Ga", 0.1928, 0.3087, 0.9038], ["Ga", 0.2453, 0.6471, 0.5198], ["O", 0.6818, 0.594, 0.6252], ["O", 0.3892, 0.6174, 0.5233], ["O", 0.6449, 0.6658, 0.9869], ["O", 0.2621, 0.8199, 0.6225], ["O", 0.4691, 0.9771, 0.8271], ["O", 0.9057, 0.3289, 0.8521], ["O", 0.0262, 0.2318, 0.7073], ["O", 0.5031, 0.3186, 0.7422], ["O", 0.9501, 0.9051, 0.8975], ["O", 0.7722, 0.679, 0.4905], ["O", 0.5464, 0.6745, 0.9182], ["O", 0.7727, 0.3434, 0.9144], ["O", 0.2012, 0.5251, 0.8058], ["O", 0.1267, 0.1251, 0.5327], ["O", 0.4484, 0.0399, 0.6169], ["O", 0.6688, 0.6907, 0.5572], ["Si", 0.4203, 0.3245, 0.9321], ["Ga", 0.8003, 0.4835, 0.7497], ["Si", 0.407, 0.8813, 0.7998], ["O", 0.884, 0.4713, 0.6157], ["Si", 0.813, 0.4345, 0.5787], ["O", 0.0728, 0.3262, 0.7733], ["O", 0.0796, 0.9627, 0.7686], ["Si", 0.7289, 0.4577, 0.8986], ["O", 0.6827, 0.3976, 0.593], ["Si", 0.0226, 0.744, 0.6551], ["Si", 0.4861, 0.0832, 0.6597], ["O", 0.9861, 0.043, 0.952], ["O", 0.4466, 0.4117, 0.5371], ["O", 0.7188, 0.8452, 0.7609], ["O", 0.3796, 0.5869, 0.7727], ["O", 0.7875, 0.1682, 0.8265], ["O", 0.1731, 0.2964, 0.5689], ["O", 0.7374, 0.1812, 0.9583], ["N", 0.5885, 0.5481, 0.5051], ["Si", 0.7512, 0.9484, 0.7862], ["Si", 0.7062, 0.61, 0.5222], ["O", 0.4636, 0.5703, 0.8441], ["O", 0.368, 0.8065, 0.909], ["O", 0.2587, 0.6341, 0.9235], ["O", 0.8189, 0.6374, 0.7469], ["O", 0.9677, 0.7812, 0.7671], ["O", 0.528, 0.2531, 0.946], ["O", 0.0105, 0.1494, 0.8324], ["O", 0.9357, 0.7497, 0.6913], ["Ga", 0.6149, 0.1313, 0.9306], ["Si", 0.4851, 0.5413, 0.5389], ["Si", 0.3381, 0.3941, 0.5113], ["Si", 0.8828, 0.2074, 0.6003], ["Si", 0.2025, 0.0022, 0.7713], ["Si", 0.8678, 0.9906, 0.5053], ["O", 0.1961, 0.9544, 0.4985], ["O", 0.5308, 0.8525, 0.9555], ["O", 0.6935, 0.5211, 0.938], ["O", 0.838, 0.1351, 0.6821], ["O", 0.2869, 0.07, 0.8728], ["Si", 0.2474, 0.7661, 0.9222], ["O", 0.0217, 0.8527, 0.6303], ["Si", 0.4337, 0.3117, 0.7822], ["O", 0.9303, 0.088, 0.5872], ["Si", 0.1201, 0.5745, 0.7008], ["Si", 0.4755, 0.9722, 0.968], ["N", 0.2842, 0.269, 0.5027], ["O", 0.7915, 0.3165, 0.4714]]}, "definitions": "The barrier for holes is the channel's valence edge less the insulator's, and that for electrons is the insulator's conduction edge less the channel's. By our own rule, the glass's valence edge passes over one filled level for every 20 anions, which in oxides usually puts it 0.2 to 0.7 eV under the highest, and with nitrogen can put it further. Its conduction edge passes over up to as many empty levels that are spread over fewer than ten atoms.", "run_times": ["r²SCAN and HSE06 on the channel's crystal in our DFT code (8 atoms): 64 s on 16 vCPUs (AMD EPYC).", "melt, quench and vibrations of the glass with PET-MAD, 6 runs (118 atoms): 3,017 to 3,439 s each on 4 vCPUs (AMD EPYC).", "r²SCAN relaxation of the glass in our DFT code, 6 runs (118 atoms): 112 to 218 s each on 16 vCPUs (AMD EPYC).", "levels of the glass in our DFT code, once with HSE06 and twice with dielectric-dependent PBE0, 6 runs (118 atoms): 243 to 452 s each on 16 vCPUs (AMD EPYC, Intel Xeon).", "melt and quench of the insulator on the channel with PET-MAD, 10 runs (282 atoms): 706 to 1,821 s each on 16 vCPUs (AMD EPYC, Intel Xeon).", "r²SCAN relaxation of the stack in our DFT code, 10 runs (282 atoms): 394 to 677 s each on 16 vCPUs (AMD EPYC, Intel Xeon)."]}